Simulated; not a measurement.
{"formula": "Pr6N3S4Cl", "space_group": "Pnma", "property": "orbital make-up of the electronic states", "method": {"name": "r²SCAN, with Löwdin's projections of the states", "program": "our DFT code", "known_error": "In our tests on 61 crystals, our DFT code and VASP agreed within 0.05 eV on a centre and 1 point on a share nine times in ten, but another choice of orbitals often changes a share by 10 to 60% of itself, and typically moves a centre by 0.1 eV, or by 0.3 for an early metal's d and 0.7 for a metal's p."}, "notes": ["Our DFT code projects the states on free atoms' orbitals, made orthogonal by Löwdin's method, and our own script averages over energy, so counts and shares are approximate.", "A shell's centre is the mean energy of the middle 80% of its filled states, over all its element's atoms, and its marks are the means around their 10% and 90% points. Its count includes its share of the bonds, so a formally empty shell has one too.", "What a shell has below the lowest energy that is counted, as in the 2s bands of N, O and F, is left out, so its count can be short.", "Energies are from the valence-band top, and states are counted down to −12 eV. A shell may have gaps between its marks, so its centre is a mean and needn't be a level. Weight in a distant band can pull a mark far out, and the centre too.", "The shares of the highest filled and the lowest empty state are means over any states that are degenerate with them. Those within 0.3 eV can differ, since a flatter band nearby can outweigh that state.", "The rest of the states lies in shells that aren't named, such as most elements' outer s, or in no orbital, as between the atoms. Most metals' empty p shells aren't projected on, so their neighbours' counts and shares take in part of that weight.", "The d shell of Pr is wide enough to take in part of the neighbours' states, so its weight in the filled states can be too high.", "The remaining notes are on the crystal's structure and ground state.", "Pr is calculated as trivalent, with its 4f electrons held in the core, so their moment and levels are left out. Its PAW file is pslibrary's, regenerated with an added f projector that was set by agreement with VASP.", "The gap in r²SCAN is typically 20 to 30% too narrow, by our tests."], "values": {"filled_shells": {"Pr 5d": {"electrons_per_atom": 1.7, "centre_eV": -2.41, "lower_mark_eV": -9.2, "upper_mark_eV": -0.7}, "N 2p": {"electrons_per_atom": 4.0, "centre_eV": -1.09, "lower_mark_eV": -2.2, "upper_mark_eV": -0.3}, "S 3p": {"electrons_per_atom": 4.7, "centre_eV": -2.03, "lower_mark_eV": -3.1, "upper_mark_eV": -0.6}, "Cl 3p": {"electrons_per_atom": 5.4, "centre_eV": -5.08, "lower_mark_eV": -5.3, "upper_mark_eV": -4.0}}, "shares_within_0.3_eV_of_the_valence_band_top_percent": {"N 2p": 54, "S 3p": 27, "Pr 5d": 14, "the rest": 5}, "shares_within_0.3_eV_of_the_conduction_band_bottom_percent": {"Pr 5d": 72, "S 3p": 11, "N 2p": 5, "Cl 3p": 1, "the rest": 11}, "shares_of_the_highest_filled_state_percent": {"N 2p": 62, "S 3p": 19, "Pr 5d": 14, "the rest": 5}, "shares_of_the_lowest_empty_state_percent": {"Pr 5d": 72, "S 3p": 13, "N 2p": 5, "Cl 3p": 1, "the rest": 9}}, "structure": {"cell": {"a": 11.831, "b": 4.067, "c": 26.943}, "sites": [["Pr", "4c", 0.0568, 0.25, 0.0741], ["Pr", "4c", 0.0549, 0.25, 0.8087], ["Pr", "4c", 0.0891, 0.25, 0.5404], ["Pr", "4c", 0.1171, 0.25, 0.2948], ["Pr", "4c", 0.2639, 0.25, 0.6691], ["Pr", "4c", 0.2653, 0.25, 0.9345], ["N", "4c", 0.3871, 0.25, 0.7399], ["N", "4c", 0.402, 0.25, 0.9903], ["N", "4c", 0.4389, 0.25, 0.6242], ["S", "4c", 0.2855, 0.25, 0.1034], ["S", "4c", 0.3182, 0.25, 0.359], ["S", "4c", 0.3542, 0.25, 0.4931], ["S", "4c", 0.4565, 0.25, 0.8651], ["Cl", "4c", 0.3678, 0.25, 0.2325]], "relaxed_in": "r²SCAN", "starting_structure": "a measured one from the Crystallography Open Database"}, "ground_state": {"method": "r²SCAN", "program": "our DFT code", "energy_above_hull_meV_per_atom": 54, "magnetic_order_without_4f_moments": "none"}, "run_times": {"this_property": ["Our DFT code, r²SCAN single point with density of states (56 atoms, 54 k-points, 210-point k-mesh for the density of states): 9.1 min on 16 vCPUs (Intel Xeon)."]}}